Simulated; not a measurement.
{"material": "amorphous SiO₂/largely crystalline HfO₂ with an oxide layer of 50% In and 50% Nd", "family": "dipole layers between amorphous silica and largely crystalline hafnia", "design": {"dopant": "Nd", "codopant": "In", "share": 50}, "added_cations_1e14_per_cm2": {"In": 3.63, "Nd": 3.63}, "method": "Learned potentials made this structure. NEP89 quenched the two films, and PET-MAD relaxed them, and then, with every mass set to 25 u, melted the middle of the stack at 5000 K, held it at 3200 K for 4.5 ps, cooled it to 1400 K in 9 ps and then to 100 K, and relaxed it. r²SCAN in our DFT code at 500 eV (PAW, Γ point, dipole correction) then relaxed it for up to 12 steps, towards 0.12 eV/Å. Atoms tagged 0 stayed where the potentials put them, and those tagged 2 moved as one body. The undoped stacks' and crystalline oxides' values were calculated beforehand in our DFT code, with the same PAW files. A threshold shift is the vacuum step of a blank, which is the same stack with a layer of HfO₂, less this stack's. The learned potential is poor for open 4f shells, so it melted La in place of Nd, and only the DFT relaxation tells the two apart. There Nd is trivalent, with its 4f electrons held in the core, so their levels are left out of the gap.", "check_against_measurements": "This method missed its check: for six elements, differences between mean shifts were 0.32 V off, where 0.25 was allowed and predicting no change gives 0.44. That supports a large change's direction, and not its size. The other quantities are unchecked. No measured shift was compared for In. No measured shift was compared for Nd.", "limits": "There is no silicon channel, gate metal or fixed charge, and the layer was put at the interface by hand. The potentials have no explicit long-range electrostatics. PET-MAD's energies favour large dipoles more than r²SCAN's do, so it probably exaggerates differences between layers. The slab's free faces can set its gap. The melt's height is fixed by an assumed volume for each oxide, which the added thickness mostly repeats.", "note": "This is one small glass. Its step scatters from glass to glass by 0.6 to 1.2 V, depending on the layer, so only the mean of many is a prediction. A state's shares are as our DFT code divides it among the atoms, and another division would give other shares.", "caution": "Some of these results are doubtful; see the notes after them.", "zero_of_the_shifts": "The blank only adds HfO₂ to HfO₂, which should shift nothing, yet its vacuum step lies 0.26 ± 0.05 V from that of the stack with no layer, for an unknown cause. So the zero of these shifts is unsure by about that much, and those from the blank were mostly more negative than the measured ones.", "threshold_shift_of_all_cells_V": {"mean": -0.443, "standard_error": 0.072, "cells": 127, "mean_from_the_stack_with_no_layer": -0.181}, "r2SCAN": {"vacuum_step_hafnia_less_silica_eV": -1.363, "slab_gap_eV": 3.218, "highest_filled_state_shares": {"O": 0.93, "Si": 0.0, "Hf": 0.01, "Nd": 0.04, "In": 0.02}, "lowest_empty_state_shares": {"O": 0.58, "Si": 0.05, "Hf": 0.03, "Nd": 0.03, "In": 0.32}, "threshold_shift_V": 0.024, "largest_force_left_eV_per_angstrom": 0.067, "dopants": {"In": {"effective_coordination_number": 4.25, "oxygen_bond_angstrom": 2.101, "share_of_its_oxygens_on_Si": 0.65, "share_of_its_oxygens_on_Hf": 0.29}, "Nd": {"effective_coordination_number": 5.11, "oxygen_bond_angstrom": 2.365, "share_of_its_oxygens_on_Si": 0.24, "share_of_its_oxygens_on_Hf": 0.67}}, "Si_O_Si_bridges": 43, "oxygens_on_one_Si": 11, "O_O_bonds": 0}, "structure_from_the_learned_potentials": {"cell_angstrom": [10.5, 10.5, 30.0], "elements": "O Si O O O O Si O O O Si O O O Si O O Si O Si O Si O O O Si O Si Si O Si Si O O O O Si O O O O O Si O O O O O Si Si Si Si O O O O O O O O Si O O Si Si Si O O Si O Si O Hf O O O Hf Hf Hf O O O Hf Hf O O O Hf Hf O O Hf O O O O Hf O O Hf Hf Hf O O O O O O Hf O Hf O O O O O Hf O Hf Hf O Hf O Hf O O O O O O Hf O Hf O O O O O Hf Hf O O O O O O O O Nd In O O Nd O Nd In O In O O Nd O O In", "tags": "10101111011001011011101010001011110111000010000100101010010000010110110022222221112212211212111112211222112221112121212121212121221122121211121111111111111111111111", "positions_angstrom": [[8.52, 1.866, 15.483], [9.276, 6.598, 9.175], [2.264, 0.062, 11.568], [2.996, 5.014, 5.458], [7.784, 10.014, 13.896], [6.748, 7.047, 12.29], [1.1, 0.888, 12.416], [8.524, 8.93, 11.536], [1.563, 6.036, 7.189], [8.747, 6.37, 10.695], [4.401, 9.056, 15.142], [9.256, 2.443, 7.742], [2.486, 1.594, 9.182], [6.18, 2.158, 13.711], [8.118, 1.306, 7.631], [7.694, 0.818, 11.626], [3.091, 4.316, 11.835], [5.619, 5.34, 8.729], [4.429, 1.309, 10.937], [3.183, 0.54, 10.264], [8.099, 3.965, 13.312], [3.418, 9.474, 7.712], [1.55, 0.282, 14.056], [8.483, 7.932, 8.656], [1.837, 0.092, 16.514], [4.455, 5.193, 6.16], [5.246, 6.572, 5.798], [1.819, 4.564, 6.525], [6.695, 3.43, 12.782], [4.248, 5.209, 7.818], [1.507, 9.633, 15.224], [0.065, 3.06, 10.465], [1.585, 2.429, 13.173], [8.963, 2.919, 10.368], [0.328, 7.123, 9.121], [4.178, 6.66, 12.282], [8.586, 10.244, 12.494], [0.42, 4.211, 11.602], [0.644, 3.569, 9.029], [4.739, 2.2, 7.875], [10.146, 8.079, 6.747], [4.772, 8.794, 7.136], [8.276, 7.385, 11.889], [6.522, 4.073, 8.21], [7.016, 1.912, 6.597], [3.622, 9.763, 9.314], [6.17, 6.789, 8.256], [6.61, 2.996, 11.208], [5.922, 2.996, 7.118], [5.887, 7.631, 6.883], [7.651, 1.99, 10.479], [8.675, 8.676, 7.231], [10.096, 0.226, 12.678], [8.685, 10.321, 7.28], [0.621, 1.702, 11.018], [0.257, 4.085, 6.422], [2.465, 3.141, 7.046], [9.143, 7.101, 13.224], [2.119, 8.528, 7.565], [7.323, 1.287, 9.046], [10.026, 3.853, 7.875], [3.101, 0.407, 6.979], [5.366, 3.873, 5.858], [4.487, 5.159, 11.756], [0.922, 7.451, 7.628], [5.333, 7.746, 12.688], [5.468, 4.508, 12.902], [9.201, 5.213, 8.276], [1.721, 3.977, 12.612], [5.175, 5.23, 10.287], [3.167, 1.871, 7.727], [7.318, 8.254, 6.393], [9.899, 2.379, 23.013], [8.544, 9.383, 24.473], [3.293, 5.879, 24.483], [8.543, 5.878, 24.475], [9.911, 5.878, 23.006], [7.242, 4.126, 24.112], [9.911, 9.38, 23.004], [9.653, 5.825, 20.909], [0.526, 2.772, 16.956], [7.332, 9.389, 19.772], [1.997, 7.628, 24.113], [7.248, 7.629, 24.104], [5.912, 2.208, 16.785], [8.485, 0.643, 22.523], [6.094, 2.381, 24.541], [0.363, 2.412, 18.937], [8.405, 7.668, 20.36], [3.235, 4.121, 22.532], [4.511, 4.115, 18.802], [1.989, 0.631, 24.12], [1.8, 1.124, 19.37], [4.912, 7.493, 18.92], [9.746, 7.505, 18.92], [7.082, 7.425, 17.55], [5.984, 9.119, 18.134], [0.841, 2.379, 24.542], [5.764, 4.126, 22.728], [5.654, 2.454, 18.864], [3.31, 4.316, 20.413], [4.659, 5.879, 23.01], [0.515, 4.126, 22.73], [6.103, 5.884, 24.533], [2.381, 9.122, 19.735], [9.689, 2.403, 20.806], [3.248, 7.631, 22.529], [5.763, 0.633, 22.728], [4.647, 2.38, 23.02], [4.932, 0.491, 18.881], [3.439, 0.415, 20.291], [4.53, 5.824, 20.963], [6.104, 9.378, 24.534], [7.134, 2.176, 20.225], [5.774, 7.631, 22.716], [9.663, 9.422, 20.899], [7.242, 0.632, 24.112], [7.232, 6.033, 20.045], [4.658, 9.381, 23.012], [0.51, 5.813, 19.247], [3.285, 2.382, 24.501], [3.574, 7.623, 20.406], [8.486, 4.12, 22.524], [8.216, 4.219, 20.3], [0.852, 5.882, 24.537], [4.559, 9.35, 20.985], [3.293, 9.382, 24.484], [4.224, 2.377, 20.725], [0.515, 0.633, 22.729], [3.234, 0.643, 22.534], [5.92, 5.826, 18.044], [2.097, 6.198, 20.393], [1.99, 4.126, 24.119], [8.536, 2.381, 24.492], [1.287, 4.998, 13.791], [0.526, 7.63, 22.72], [7.038, 4.033, 18.561], [8.499, 7.631, 22.519], [8.485, 0.579, 20.387], [6.927, 0.873, 15.399], [1.387, 6.633, 17.698], [0.851, 9.376, 24.536], [4.309, 5.751, 16.74], [3.102, 3.569, 15.374], [6.699, 5.078, 16.166], [9.577, 5.727, 15.591], [9.615, 4.245, 18.819], [5.169, 9.127, 11.955], [8.462, 7.83, 15.602], [5.293, 0.544, 12.557], [9.56, 0.782, 18.717], [2.794, 8.623, 14.895], [2.297, 6.099, 15.806], [4.586, 8.992, 16.71], [8.625, 3.811, 16.57], [1.814, 1.997, 15.528], [0.227, 8.748, 15.642], [9.704, 5.178, 13.574], [5.263, 7.908, 14.335], [7.226, 9.913, 16.718], [0.611, 9.431, 18.374], [4.866, 0.024, 14.592], [1.579, 3.945, 19.497], [5.037, 3.937, 15.761]]}, "structure_after_r2SCAN": {"cell_angstrom": [10.5, 10.5, 30.0], "elements": "O Si O O O O Si O O O Si O O O Si O O Si O Si O Si O O O Si O Si Si O Si Si O O O O Si O O O O O Si O O O O O Si Si Si Si O O O O O O O O Si O O Si Si Si O O Si O Si O Hf O O O Hf Hf Hf O O O Hf Hf O O O Hf Hf O O Hf O O O O Hf O O Hf Hf Hf O O O O O O Hf O Hf O O O O O Hf O Hf Hf O Hf O Hf O O O O O O Hf O Hf O O O O O Hf Hf O O O O O O O O Nd In O O Nd O Nd In O In O O Nd O O In", "tags": "10101111011001011011101010001011110111000010000100101010010000010110110022222221112212211212111112211222112221112121212121212121221122121211121111111111111111111111", "positions_angstrom": [[8.844, 1.761, 15.3], [9.276, 6.598, 9.175], [2.28, 0.011, 11.482], [2.996, 5.014, 5.458], [7.905, 9.895, 13.768], [6.786, 7.056, 12.104], [1.175, 0.826, 12.374], [8.652, 8.88, 11.418], [1.563, 6.036, 7.189], [8.812, 6.309, 10.688], [4.68, 9.022, 15.096], [9.256, 2.443, 7.742], [2.486, 1.594, 9.182], [6.361, 2.185, 13.701], [8.118, 1.306, 7.631], [7.837, 0.801, 11.585], [3.252, 4.232, 11.778], [5.619, 5.34, 8.729], [4.446, 1.314, 10.94], [3.215, 0.54, 10.246], [8.305, 3.941, 13.096], [3.418, 9.474, 7.712], [1.753, 0.188, 13.955], [8.483, 7.932, 8.656], [2.269, 0.016, 16.394], [4.455, 5.193, 6.16], [5.246, 6.572, 5.798], [1.819, 4.564, 6.525], [6.858, 3.43, 12.717], [4.248, 5.209, 7.818], [1.815, 9.575, 15.144], [0.095, 3.042, 10.465], [1.727, 2.359, 13.093], [8.993, 2.952, 10.339], [0.328, 7.123, 9.121], [4.247, 6.614, 12.331], [8.715, 10.175, 12.395], [0.55, 4.175, 11.588], [0.644, 3.569, 9.029], [4.739, 2.2, 7.875], [10.146, 8.079, 6.747], [4.772, 8.794, 7.136], [8.336, 7.361, 11.838], [6.522, 4.073, 8.21], [7.016, 1.912, 6.597], [3.622, 9.763, 9.314], [6.17, 6.789, 8.256], [6.634, 2.938, 11.175], [5.922, 2.996, 7.118], [5.887, 7.631, 6.883], [7.714, 1.981, 10.458], [8.675, 8.676, 7.231], [10.222, 0.102, 12.678], [8.685, 10.321, 7.28], [0.583, 1.66, 11.022], [0.257, 4.085, 6.422], [2.465, 3.141, 7.046], [9.174, 7.067, 13.189], [2.119, 8.528, 7.565], [7.323, 1.287, 9.046], [10.026, 3.853, 7.875], [3.101, 0.407, 6.979], [5.366, 3.873, 5.858], [4.604, 5.134, 11.766], [0.922, 7.451, 7.628], [5.414, 7.744, 12.616], [5.639, 4.519, 12.882], [9.201, 5.213, 8.276], [1.884, 3.912, 12.561], [5.25, 5.248, 10.29], [3.167, 1.871, 7.727], [7.318, 8.254, 6.393], [10.576, 2.135, 22.715], [9.221, 9.139, 24.175], [3.97, 5.635, 24.185], [9.22, 5.635, 24.177], [10.588, 5.634, 22.708], [7.919, 3.883, 23.814], [10.588, 9.136, 22.706], [10.308, 5.613, 20.614], [0.914, 2.633, 16.719], [7.94, 9.15, 19.54], [2.674, 7.385, 23.815], [7.925, 7.386, 23.806], [6.246, 2.002, 16.63], [9.162, 0.399, 22.225], [6.771, 2.137, 24.243], [0.944, 2.183, 18.692], [9.035, 7.427, 20.076], [3.912, 3.878, 22.234], [5.076, 3.933, 18.525], [2.666, 0.387, 23.822], [2.383, 0.911, 19.153], [5.447, 7.229, 18.64], [10.338, 7.29, 18.604], [7.58, 7.229, 17.309], [6.476, 8.911, 17.985], [1.518, 2.135, 24.244], [6.441, 3.883, 22.43], [6.211, 2.256, 18.679], [3.886, 4.107, 20.13], [5.336, 5.636, 22.712], [1.192, 3.883, 22.432], [6.78, 5.64, 24.235], [2.986, 8.907, 19.496], [10.341, 2.16, 20.528], [3.924, 7.388, 22.231], [6.44, 0.389, 22.43], [5.324, 2.137, 22.722], [5.54, 0.279, 18.686], [4.028, 0.17, 20.037], [5.138, 5.587, 20.676], [6.781, 9.134, 24.236], [7.772, 1.939, 19.965], [6.451, 7.387, 22.418], [10.334, 9.192, 20.582], [7.919, 0.388, 23.814], [7.859, 5.81, 19.825], [5.335, 9.137, 22.714], [1.117, 5.585, 18.908], [3.962, 2.138, 24.203], [4.152, 7.382, 20.132], [9.163, 3.876, 22.226], [8.823, 4.012, 20.047], [1.529, 5.639, 24.239], [5.2, 9.093, 20.681], [3.97, 9.138, 24.186], [4.845, 2.171, 20.441], [1.192, 0.39, 22.431], [3.911, 0.399, 22.236], [6.431, 5.58, 17.731], [2.686, 5.959, 20.098], [2.667, 3.882, 23.821], [9.212, 2.137, 24.194], [1.517, 4.961, 13.726], [1.203, 7.386, 22.422], [7.611, 3.815, 18.333], [9.176, 7.388, 22.221], [9.086, 0.334, 20.104], [7.272, 0.753, 15.296], [1.976, 6.427, 17.374], [1.528, 9.133, 24.238], [4.826, 5.566, 16.44], [3.491, 3.476, 15.086], [7.154, 4.766, 15.949], [9.863, 5.633, 15.468], [10.187, 4.033, 18.561], [5.168, 9.131, 11.916], [8.911, 7.797, 15.514], [5.388, 0.55, 12.525], [10.154, 0.53, 18.442], [3.086, 8.546, 14.822], [2.895, 5.977, 15.473], [4.97, 8.908, 16.639], [9.141, 3.673, 16.423], [2.22, 1.913, 15.341], [0.548, 8.724, 15.644], [9.897, 5.158, 13.465], [5.496, 7.878, 14.253], [7.657, 9.768, 16.568], [1.166, 9.234, 18.221], [5.074, 0.01, 14.55], [2.185, 3.729, 19.152], [5.459, 3.686, 15.506]]}, "notes_on_the_results": {"known_limit": "Where our DFT code holds a lanthanide's 4f shell in the core, it uses pslibrary's PAW files with an added f projector. That projector was set by agreement with VASP, so a repeat in VASP isn't wholly independent. "}, "run_times": ["melt and quench of 2 cells with the learned potential PET-MAD, 64 runs (164 atoms): 2,757 to 4,960 s each on 4 vCPUs (AMD EPYC, Intel Xeon).", "r²SCAN relaxation in our DFT code, 127 runs (164 atoms): 118 to 1,465 s each on 16 vCPUs (AMD EPYC, Intel Xeon).", "HSE06 single point in our DFT code, 4 runs (164 atoms): 840 to 1,235 s each on 16 vCPUs (Intel Xeon)."]}